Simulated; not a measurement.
{"property": "formation energy and charge levels of a defect in a 2D semiconductor or insulator", "host": "monolayer PtSe₂ (1T)", "formula": "PtSe2", "defect": "S on a site of Se", "symbol": "S_Se", "series": ["Atoms on a site of Se, in monolayer PtSe₂, with what is put in changing", "Monolayers with S on the site of an anion, with the host changing"], "method": "Plane-wave PAW DFT in our DFT code, on a free-standing monolayer that repeats only in its plane, with no symmetry and no vibrations. r²SCAN+rVV10 made 57 rough relaxations in a cell of 36 sites at one k-point, from different sites, remade bonds, random moves and net spins, and from the lowest neutral shapes among 120 relaxations in the learned potential PET-MAD and in another. r²SCAN+rVV10 relaxed the lowest few at each charge in the main cell of 75 sites at Γ, and HSE06, which has no dispersion here, relaxed the lowest few of those, and each charge's shape at the next. r²SCAN+rVV10 also tried HSE06's lowest. rev-vdW-DF2 relaxed only r²SCAN+rVV10's lowest, or failing that HSE06's. Each of these three functionals has its own lattice, which is held. Forces were brought under 0.025 eV/Å. The charges from −2 to +2 were tried. The screened hybrid is a single point on HSE06's structure. It is r²SCAN with a share of exact exchange that follows the sheet's calculated screening, from 6% at short range to 100% at long range. Spin–orbit coupling is only in the values that name it, which are single points with any moment along the normal. Each listed charge's lowest state in the main cell was tested by our DFT code's search for lower electronic states. A charged cell is corrected to a lone defect by our own form of the dielectric-slab correction (after Komsa and others, Phys. Rev. X 4, 031044), with r²SCAN+rVV10's static polarisabilities and the far atoms' potentials.", "lab_check_and_known_error": "This kind missed its lab check for levels, sites and ionisation energies, and passed it for the type of doping. The levels were measured by tunnelling in Mo and W dichalcogenides on substrates, while these sheets are free, and are themselves uncertain by 0.1 to 0.35 eV. With spin–orbit shifts added, HSE06's one-electron levels missed 21 measured depths by 0.30 eV on average (14% of the gap, against a mark of 10%), mostly by being shallower, and ordered 87% of clearly different pairs rightly. Its charge transition levels missed 12 by 0.29 eV (15%), the screened hybrid's by 0.27 (14%), and both ordered only 55% rightly. HSE06 had the measured type of doping in 24 of 26 cases, and the site, shape or spin in 10 of 14, some of them measured on thicker crystals, and two hosts' ionisation energies missed by 3% on average. Before doubtful measurements were set aside those were 25 of 29, 10 of 15 and, for three hosts, 6%. No formation energy was checked against a measurement. In r²SCAN+rVV10, and mostly in Mo and W dichalcogenides, a cell about twice as large moved formation energies and levels by 0.02 eV on average (under 1% of the mean energy or gap), though a shallow carrier's can move by 0.2. In that functional VASP repeated 49 formation energies to 0.02 eV on average (0.7% of their mean size), and 99 levels to under 0.01 eV (0.3% of the gap). In 59 cases from across this kind, a search with three times the starts found an HSE06 state that was over 0.1 eV lower (4% of a typical gap) at 10 of 195 charges, by up to 0.85 eV, though at none in a Mo or W dichalcogenide.", "definitions": "A defect counts as named while its guests stay near their sites and no other atom leaves its own by most of a bond. Other defects of the same atoms, such as swaps, weren't searched in full. Charge transition levels are thermodynamic, between the lowest shapes and spins found at each charge, and include the weakly screened energy of charging a sheet in vacuum. Of the band gaps, only the screened hybrid's and G₀W₀'s have that energy too, so a level just beyond another method's edge (a negative depth) can be inside a free sheet's gap. The screened hybrid's depths can be a few tenths of an eV too large, as its gap is mostly wider than G₀W₀'s and lacks spin–orbit coupling. A substrate or a dielectric would narrow the gap, and make donors and acceptors shallower. A carrier spreads over the cell if its mean weight on the outer half of the atoms is over 60% of that on all. A charge that is only such a carrier isn't counted, and a method that doesn't hold a charge has no value for its levels. A defect that is positive at mid-gap acts as a donor, and one that is negative as an acceptor, while a neutral one may still be a deep trap. There two charges are given where a level lies within 0.1 eV, and a neutral defect's spread carrier counts as given up. The screening length is 2π times the in-plane polarisability. One-electron levels are Kohn–Sham eigenvalues above that method's valence band, aligned by the far atoms with no charge correction. They're among the ten bands on either side of the last filled one, less those that spread over the cell. Without spin or spin–orbit coupling each holds two electrons. HSE06's solid reservoirs have r²SCAN+rVV10's cells, which are scaled to its own minimum unless they hold layers, chains or molecules. In a limit that is rich in one of the host's elements, the monolayer sets the other's, and no further compound is considered. A method in which the monolayer is unstable against its elements has no such limits. Heights count from the bent sheet, and nearest atoms are in Å from the defect's middle, with z along the normal. Moments are Hirshfeld's. A small v is a vacancy.", "notes": ["HSE06 suits metals poorly, so its formation energies that rest on metallic Pt are less sure, though the levels don't rest on that. In HSE06, r²SCAN+rVV10 and rev-vdW-DF2 that metal has a cohesion of about 4.9, 6.1 and 5.9 eV an atom.", "In r²SCAN+rVV10 the level to the charge +2 lies well inside the valence band, and isn't listed.", "At the charge +1, r²SCAN+rVV10 didn't hold a further hole at the defect.", "At the charge -1, r²SCAN+rVV10 didn't hold a further electron at the defect.", "At the charge -2, r²SCAN+rVV10 didn't hold a further electron at the defect."], "host_values": {"lattice_constants_Å": {"HSE06": [3.692], "r²SCAN+rVV10": [3.684], "rev-vdW-DF2": [3.719]}, "bonds_in_HSE06_Å": {"Pt–Se": [2.5]}, "band_gap_eV": {"HSE06": 1.98, "screened hybrid": 2.47, "r²SCAN+rVV10": 1.57, "rev-vdW-DF2": 1.3, "r²SCAN+rVV10 with spin–orbit coupling": 1.4, "G₀W₀ from r²SCAN, on HSE06's structure": 2.35}, "valence_band_from_the_vacuum_eV": {"HSE06": -6.13, "screened hybrid": -6.44, "r²SCAN+rVV10": -5.95, "rev-vdW-DF2": -5.86, "r²SCAN+rVV10 with spin–orbit coupling": -5.75}, "static_screening_length_in_r²SCAN+rVV10_Å": 45.9, "formation_energy_eV_per_formula_unit": {"HSE06": -1.55, "r²SCAN+rVV10": -1.06, "rev-vdW-DF2": -0.88}}, "formation_energy_when_neutral_eV": {"from α-S and solid Se (P3_121)": {"HSE06": 0.09, "r²SCAN+rVV10": 0.0, "rev-vdW-DF2": -0.04}, "on the two limits": "They are lower bounds, since a guest's own compounds with the host's elements may form first, which can raise them by several eV.", "Pt-rich, with S from α-S": {"HSE06": -0.69, "r²SCAN+rVV10": -0.53, "rev-vdW-DF2": -0.48}, "Se-rich, with S from α-S": {"HSE06": 0.09, "r²SCAN+rVV10": 0.0, "rev-vdW-DF2": -0.04}}, "charge_with_the_Fermi_level_at_mid_gap": {"HSE06": "0", "screened hybrid": "0", "r²SCAN+rVV10": "0", "rev-vdW-DF2": "0"}, "charges_stable_within_the_gap": {"HSE06": [0], "screened hybrid": [0]}, "charge_transition_levels": [], "agreement_of_the_methods": "HSE06, r²SCAN+rVV10 and rev-vdW-DF2 all put the formation energy from the elements within 0.15 eV of zero. HSE06, screened hybrid, r²SCAN+rVV10 and rev-vdW-DF2 agree on its charge at mid-gap.", "states": [{"charge": 0, "method": "HSE06", "net_spin_μB": 0, "structure": "One S lies 0.16 Å inwards from a site of Se, with 3 Pt at 2.40 Å.", "Bader_charges_e": ["S -0.31"], "one_electron_levels_in_the_gap_eV": {"HSE06": [], "r²SCAN+rVV10 with spin–orbit coupling": []}, "nearest_atoms": ["S 0.00 0.00 1.10", "Pt 0.00 -2.10 -0.06", "Pt -1.82 1.05 -0.05", "Pt 1.82 1.05 -0.06", "Se 1.86 -1.07 -1.37", "Se 0.00 2.15 -1.37", "Se -1.86 -1.07 -1.37", "Se -1.83 3.17 1.27", "Se 1.83 -3.17 1.27", "Se 3.66 0.00 1.27", "Se 1.83 3.17 1.27", "Se -1.83 -3.17 1.27", "Se -3.66 0.00 1.27"]}], "run_times": ["r²SCAN+rVV10 single point in our DFT code (36 atoms): 16 s on 4 vCPUs (AMD EPYC).", "r²SCAN+rVV10 rough relaxations of the search, up to eight in turn, in our DFT code, 14 runs (36 atoms): 32 to 1,346 s each on 4 vCPUs (AMD EPYC, Intel Xeon).", "relaxations with a learned potential, and not DFT (36 atoms): 5 s on one shared H100.", "relaxations with the learned potential PET-MAD, and not DFT (36 atoms): 97 s on 16 vCPUs (AMD EPYC).", "r²SCAN+rVV10 single point in our DFT code, 3 runs (75 atoms): 33 to 42 s each on 16 vCPUs (AMD EPYC).", "r²SCAN+rVV10 relaxation in our DFT code, 8 runs (75 atoms): 60 to 387 s each on 16 vCPUs (AMD EPYC, Intel Xeon).", "HSE06 single point in our DFT code (75 atoms): 15 s on one H200.", "HSE06 relaxation in our DFT code (75 atoms): 17 s on one H200.", "HSE06 search for a lower electronic state in our DFT code (75 atoms): 31 s on one H200.", "r²SCAN+rVV10 search for a lower electronic state in our DFT code (75 atoms): 247 s on 16 vCPUs (AMD EPYC).", "screened hybrid single point in our DFT code (75 atoms): 23 s on one H200.", "screened hybrid single point with a search for a lower electronic state in our DFT code (75 atoms): 44 s on one H200.", "rev-vdW-DF2 single point in our DFT code (75 atoms): 21 s on 16 vCPUs (AMD EPYC).", "rev-vdW-DF2 relaxation with a search for a lower electronic state in our DFT code (75 atoms): 50 s on 16 vCPUs (AMD EPYC).", "r²SCAN+rVV10 spin–orbit single point in our DFT code (75 atoms): 12 s on one H100.", "r²SCAN+rVV10 spin–orbit single point with a search for a lower electronic state in our DFT code (75 atoms): 21 s on one H200."]}